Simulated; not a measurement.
{"formula": "AgBiSn2Se4", "space_group": "P2/m", "property": "Bader charges", "method": {"name": "r²SCAN+rVV10, with Bader's analysis of the density", "program": "our DFT code", "known_error": "In our tests on over 100 crystals, our DFT code's and VASP's mean charges of an element differed by 0.01 e in the median, and by about 0.3 e at most, in perchlorates, where our DFT code's match a calculation with all the electrons."}, "notes": ["A Bader charge is not an oxidation state: in a salt it's usually smaller, and in an alloy it also counts how the atoms share the space.", "Our own script averages the atoms' charges, and gives any maximum of the density on a bond between two like atoms of a non-metal or metalloid to those atoms.", "Electrons between the atoms, as in an electride, count as an atom's unless the density has a maximum there.", "The values leave out spin–orbit coupling.", "The remaining notes are on the crystal's structure and ground state.", "r²SCAN+rVV10 puts Cu's and Ag's filled d levels too high, so such a compound's gap is typically 0.6 to 1.1 eV too narrow, and can close."], "values": {"mean_charges_e": {"Ag": 0.39, "Bi": 1.04, "Sn": 0.94, "Se": -0.83}, "mean_basin_volumes_Å3": {"Ag": 20.1, "Bi": 24.3, "Sn": 22.9, "Se": 28.6}}, "structure": {"cell": {"a": 7.161, "b": 4.203, "c": 7.193, "beta": 109.11}, "sites": [["Ag", "1a", 0, 0, 0], ["Bi", "1f", 0, 0.5, 0.5], ["Sn", "1e", 0.5, 0.5, 0], ["Sn", "1g", 0.5, 0, 0.5], ["Se", "2m", 0.2427, 0, 0.7581], ["Se", "2n", 0.243, 0.5, 0.2423]], "relaxed_in": "r²SCAN+rVV10", "starting_structure": "a calculated one from the Alexandria database"}, "ground_state": {"method": "r²SCAN+rVV10", "program": "our DFT code", "energy_above_hull_meV_per_atom": 49, "magnetic_order": "none"}, "notes_on_the_results": {"notes": ["The remaining notes are on the crystal's structure and ground state.", "Spin–orbit coupling takes the ground state's density of states at the Fermi level from 0.08 to 0.11 per eV per atom."]}, "run_times": {"this_property": ["Our DFT code, r²SCAN+rVV10 single point with Bader charges (8 atoms, 420 k-points): 18 s on 16 vCPUs (Intel Xeon)."]}}